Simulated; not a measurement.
{"material": "amorphous Si₁O₀.₄₄N₁.₀₄ on InGaAs₂", "family": "amorphous insulators on silicon, germanium and other cubic channels", "design": {"channel": "InGaAs2", "host": "Si", "guest": null, "share": 0.5, "nitrogen": 0.7}, "what": "one periodic stack of amorphous Si₁O₀.₄₄N₁.₀₄ and InGaAs₂(001), with two interfaces", "formula": "Ga24In24As40N82O35Si73", "method": "A stack is periodic, with two abrupt interfaces on InGaAs₂(001), and has no native oxide, interlayer, hydrogen or fixed charge. Both of the channel's faces end in Ga and In. The insulator has just enough extra anions to take the electrons of the faces' cut bonds. The channel is an unstrained, ordered cell of eight atoms, and not a random alloy. The insulator was melted and quenched between the faces by the learned potential PET-MAD, with every mass set to 25 u, under restraints that keep the channel whole, its back bonds free of anions, the anions apart and the film unpolarised. Then r²SCAN relaxed it for up to about eight steps at one k-point, with the channel's inner planes held, and lined up the two sides by the potentials at their atoms. The insulator's edges are medians over 5 cells of the glass alone, which PET-MAD quenched and r²SCAN relaxed. They are from PBE0 with 1/ε∞ of exact exchange, in one snapshot of PET-MAD's zero-point and 300 K vibrations. The channel's edges are HSE06's at r²SCAN's lattice, with the valence edge raised as spin–orbit coupling raises r²SCAN's. The code is our DFT code, but for the channel's lattice and spin–orbit shift and the glass's ε∞, which are VASP's.", "check_against_measurements": {"summary": "This method failed its check, against internal photoemission from one group on 12 channels and photoemission from seven groups on silicon. Between channels, a change in the insulator's conduction edge over the channel's valence edge was 0.68 eV off (root mean square), where 0.5 was allowed and predicting no change gives 0.70. A change of insulator was 0.69 eV off for electrons, against 0.64, and 0.87 for holes, against 0.92. Without silica, both were about twice as far off as predicting no change. Against internal photoemission, the conduction edges of insulators other than silica lay 0.5 eV too low on silicon, on average, and 0.5 eV too high on germanium. Barriers for holes were 0.7 eV too high on average, and Al₂O₃'s and HfO₂'s on silicon 0.9 to 2.3 eV too high. Nine of the alloy channels weren't compared, SiGe among them. The channel's gap, which the barrier for electrons subtracts, is unchecked, as are the density, the permittivity and the bonds.", "properties": {}}, "caveats": ["The potential feels no long-range field, and it sets where the ions near the interface end up, and so the interface's dipole. Melting eight pairs again in r²SCAN moved their mean barriers by up to 0.7 eV, and the standard errors leave that out.", "A stack has a gap if r²SCAN gives it over 0.3 eV at its one k-point. The others are averaged in, and the mean is unsound if they are the majority.", "By our own rule, a cell is partly crystallised if its cations' strongest Bragg peak is over half a perfect crystal's. Glassy ones have 0.15 to 0.4 of it, and some lie between.", "The hybrid's gaps of these glasses can miss those of real films by about 2 eV either way. Silica's is 9.9 eV against a measured 8.9 (Afanas'ev and Stesmans, 2000)."], "this_stack": {"electron_barrier_ev": null, "hole_barrier_ev": null, "r2scan_gap_at_one_k_point_ev": 0.081}, "mean_of_all_stacks": {"electron_barrier_ev": null, "hole_barrier_ev": null, "percent_with_a_gap": 20.0}, "partly_crystallised": false, "strongest_bragg_peak_of_the_cations": 0.135, "mean_atom_of_the_channel_faces": {"bonds_to_insulator_anions": 1.812, "bonds_to_insulator_cations": 0.25, "bonds_along_the_face": 0.0, "share_with_under_four_bonds": 0.25}, "largest_force_left_ev_angstrom": 0.043, "quench_ps": 13.8, "structure_from_learned_potential": {"lattice_angstrom": [[11.782, 0.0, 0.0], [0.0, 11.782, 0.0], [0.0, 0.0, 34.763]], "sites_fractional": [["Ga", 0.0336, 0.9863, 0.4204], ["In", 0.2456, 0.251, 0.4014], ["Ga", 0.021, 0.5668, 0.4169], ["In", 0.2604, 0.7105, 0.4321], ["Ga", 0.5358, 0.9988, 0.4232], ["In", 0.7281, 0.2268, 0.4265], ["Ga", 0.4567, 0.4548, 0.4279], ["In", 0.7878, 0.7981, 0.4343], ["As", 0.1009, 0.3971, 0.38], ["As", 0.3898, 0.1108, 0.3768], ["As", 0.1423, 0.8598, 0.3805], ["As", 0.3928, 0.6164, 0.3812], ["As", 0.6167, 0.3769, 0.3849], ["As", 0.8953, 0.1256, 0.3868], ["As", 0.6342, 0.8721, 0.3812], ["As", 0.8718, 0.6474, 0.3801], ["Ga", 0.9937, 0.2503, 0.3394], ["In", 0.2467, 0.9965, 0.3358], ["Ga", 0.0051, 0.7554, 0.3385], ["In", 0.2541, 0.5062, 0.3369], ["Ga", 0.5034, 0.2521, 0.3391], ["In", 0.7594, 0.008, 0.3391], ["Ga", 0.5026, 0.7488, 0.3392], ["In", 0.7476, 0.5019, 0.34], ["As", 0.1151, 0.125, 0.2965], ["As", 0.385, 0.375, 0.2965], ["As", 0.1151, 0.625, 0.2965], ["As", 0.385, 0.875, 0.2965], ["As", 0.6151, 0.125, 0.2965], ["As", 0.885, 0.375, 0.2965], ["As", 0.6151, 0.625, 0.2965], ["As", 0.885, 0.875, 0.2965], ["Ga", 0.0, 0.0, 0.2542], ["In", 0.25, 0.25, 0.2542], ["Ga", 0.0, 0.5, 0.2542], ["In", 0.25, 0.75, 0.2542], ["Ga", 0.5, 0.0, 0.2542], ["In", 0.75, 0.25, 0.2542], ["Ga", 0.5, 0.5, 0.2542], ["In", 0.75, 0.75, 0.2542], ["As", 0.1151, 0.375, 0.2118], ["As", 0.385, 0.125, 0.2118], ["As", 0.1151, 0.875, 0.2118], ["As", 0.385, 0.625, 0.2118], ["As", 0.6151, 0.375, 0.2118], ["As", 0.885, 0.125, 0.2118], ["As", 0.6151, 0.875, 0.2118], ["As", 0.885, 0.625, 0.2118], ["Ga", 0.0, 0.25, 0.1695], ["In", 0.25, 0.0, 0.1695], ["Ga", 0.0, 0.75, 0.1695], ["In", 0.25, 0.5, 0.1695], ["Ga", 0.5, 0.25, 0.1695], ["In", 0.75, 0.0, 0.1695], ["Ga", 0.5, 0.75, 0.1695], ["In", 0.75, 0.5, 0.1695], ["As", 0.1151, 0.125, 0.1271], ["As", 0.385, 0.375, 0.1271], ["As", 0.1151, 0.625, 0.1271], ["As", 0.385, 0.875, 0.1271], ["As", 0.6151, 0.125, 0.1271], ["As", 0.885, 0.375, 0.1271], ["As", 0.6151, 0.625, 0.1271], ["As", 0.885, 0.875, 0.1271], ["Ga", 0.9985, 0.9985, 0.0854], ["In", 0.2594, 0.2486, 0.0818], ["Ga", 0.0087, 0.4891, 0.0868], ["In", 0.2507, 0.7489, 0.0861], ["Ga", 0.503, 0.998, 0.0869], ["In", 0.765, 0.239, 0.0848], ["Ga", 0.4997, 0.4995, 0.0875], ["In", 0.7491, 0.7512, 0.084], ["As", 0.1321, 0.395, 0.0379], ["As", 0.3946, 0.111, 0.0422], ["As", 0.1164, 0.8766, 0.0449], ["As", 0.3916, 0.628, 0.044], ["As", 0.6223, 0.3737, 0.05], ["As", 0.8871, 0.1117, 0.0379], ["As", 0.6225, 0.8929, 0.0407], ["As", 0.8871, 0.6071, 0.0478], ["Ga", 0.0511, 0.2181, 0.0136], ["In", 0.2531, 0.9898, 0.9985], ["Ga", 0.9956, 0.744, 0.0117], ["In", 0.2391, 0.5656, 0.9924], ["Ga", 0.5332, 0.23, 0.0084], ["In", 0.7263, 0.0225, 0.9851], ["Ga", 0.4633, 0.7987, 0.0107], ["In", 0.725, 0.5157, 0.0064], ["Si", 0.2434, 0.4405, 0.62], ["N", 0.1738, 0.0734, 0.9021], ["O", 0.0697, 0.5612, 0.8197], ["N", 0.5547, 0.7128, 0.6753], ["Si", 0.5107, 0.2316, 0.5585], ["Si", 0.3534, 0.6241, 0.8172], ["Si", 0.3606, 0.8465, 0.8539], ["N", 0.9072, 0.2772, 0.7148], ["N", 0.1842, 0.1601, 0.534], ["N", 0.554, 0.3202, 0.9178], ["N", 0.3067, 0.6185, 0.9388], ["N", 0.0624, 0.8042, 0.7908], ["Si", 0.2864, 0.5149, 0.9038], ["N", 0.8253, 0.555, 0.6083], ["N", 0.5123, 0.7634, 0.9336], ["Si", 0.6956, 0.2391, 0.5231], ["N", 0.7416, 0.3472, 0.835], ["Si", 0.5893, 0.49, 0.5465], ["Si", 0.6471, 0.6258, 0.6939], ["Si", 0.6157, 0.8632, 0.9097], ["Si", 0.2708, 0.0987, 0.8648], ["N", 0.5431, 0.1427, 0.5176], ["O", 0.916, 0.67, 0.7648], ["Si", 0.6423, 0.016, 0.7381], ["N", 0.9785, 0.0302, 0.5344], ["Si", 0.0227, 0.3983, 0.9086], ["Si", 0.7412, 0.4942, 0.8353], ["N", 0.0456, 0.8905, 0.8696], ["N", 0.5956, 0.3372, 0.5392], ["N", 0.2961, 0.8268, 0.9001], ["N", 0.695, 0.5384, 0.5194], ["Si", 0.6178, 0.4124, 0.7011], ["Si", 0.1393, 0.5651, 0.8596], ["Si", 0.81, 0.7003, 0.876], ["N", 0.9411, 0.3468, 0.8704], ["O", 0.4058, 0.9517, 0.5436], ["N", 0.3984, 0.8857, 0.6799], ["Si", 0.5734, 0.6279, 0.9329], ["N", 0.8736, 0.6773, 0.4806], ["Si", 0.8019, 0.5135, 0.9243], ["N", 0.3609, 0.1048, 0.4819], ["N", 0.449, 0.7333, 0.8368], ["Si", 0.4535, 0.017, 0.5068], ["Si", 0.3056, 0.3695, 0.4802], ["N", 0.7661, 0.3307, 0.632], ["N", 0.6347, 0.578, 0.8173], ["O", 0.1846, 0.942, 0.5604], ["O", 0.8608, 0.8, 0.9929], ["Si", 0.3565, 0.7608, 0.9383], ["N", 0.2681, 0.8736, 0.7561], ["N", 0.4144, 0.7107, 0.4706], ["N", 0.8647, 0.4919, 0.808], ["Si", 0.997, 0.7462, 0.4754], ["N", 0.7201, 0.1, 0.6398], ["N", 0.8828, 0.8981, 0.7983], ["N", 0.0993, 0.6771, 0.8892], ["Si", 0.2472, 0.2747, 0.5563], ["N", 0.964, 0.6953, 0.66], ["O", 0.1551, 0.1933, 0.6646], ["Si", 0.3349, 0.6328, 0.5652], ["O", 0.5254, 0.5269, 0.9609], ["N", 0.1891, 0.1499, 0.8285], ["Si", 0.375, 0.5972, 0.4981], ["Si", 0.7379, 0.956, 0.6262], ["N", 0.4568, 0.564, 0.5386], ["O", 0.5475, 0.5845, 0.8892], ["O", 0.0616, 0.823, 0.5086], ["N", 0.4238, 0.5201, 0.7928], ["O", 0.9883, 0.0441, 0.9313], ["N", 0.9045, 0.7116, 0.84], ["N", 0.1173, 0.0362, 0.4688], ["Si", 0.6805, 0.2661, 0.9347], ["Si", 0.0966, 0.1393, 0.9395], ["O", 0.2674, 0.6425, 0.5236], ["Si", 0.8894, 0.3574, 0.824], ["Si", 0.9439, 0.6101, 0.806], ["N", 0.7766, 0.0709, 0.7218], ["N", 0.978, 0.268, 0.7963], ["O", 0.7544, 0.392, 0.9425], ["Si", 0.0562, 0.1826, 0.8271], ["N", 0.4987, 0.334, 0.6889], ["Si", 0.0072, 0.6512, 0.9267], ["N", 0.4521, 0.1102, 0.6627], ["Si", 0.3493, 0.0056, 0.6573], ["O", 0.777, 0.0083, 0.8508], ["N", 0.6669, 0.5021, 0.6674], ["N", 0.4337, 0.3235, 0.463], ["N", 0.553, 0.3534, 0.7871], ["N", 0.2333, 0.817, 0.8346], ["N", 0.7685, 0.1847, 0.9036], ["O", 0.6952, 0.3032, 0.7123], ["O", 0.2612, 0.3742, 0.5242], ["Si", 0.1663, 0.8018, 0.8774], ["O", 0.3386, 0.7695, 0.5794], ["O", 0.6079, 0.4865, 0.5932], ["Si", 0.8885, 0.3344, 0.6636], ["Si", 0.3576, 0.3559, 0.6875], ["Si", 0.0417, 0.0204, 0.888], ["N", 0.1459, 0.4591, 0.8946], ["N", 0.5748, 0.1427, 0.4384], ["Si", 0.7965, 0.7686, 0.954], ["Si", 0.4316, 0.3045, 0.8896], ["N", 0.9208, 0.8594, 0.7196], ["Si", 0.6487, 0.2642, 0.8095], ["Si", 0.0202, 0.9511, 0.4942], ["O", 0.3289, 0.9834, 0.6121], ["Si", 0.978, 0.8366, 0.8299], ["N", 0.9487, 0.5127, 0.9303], ["O", 0.4372, 0.3398, 0.9886], ["Si", 0.4855, 0.0758, 0.8641], ["Si", 0.5747, 0.6708, 0.8519], ["N", 0.2844, 0.5694, 0.8568], ["Si", 0.2052, 0.792, 0.7877], ["N", 0.5745, 0.1858, 0.5989], ["Si", 0.911, 0.5782, 0.6439], ["N", 0.7818, 0.1812, 0.5601], ["Si", 0.1077, 0.0576, 0.5582], ["N", 0.5084, 0.9289, 0.4729], ["Si", 0.9112, 0.2191, 0.8937], ["N", 0.1827, 0.3195, 0.5983], ["Si", 0.0982, 0.2261, 0.6244], ["Si", 0.5414, 0.8501, 0.6738], ["N", 0.0923, 0.6658, 0.4498], ["Si", 0.7456, 0.6468, 0.4981], ["O", 0.3779, 0.2457, 0.5672], ["Si", 0.7602, 0.96, 0.8075], ["Si", 0.4819, 0.1914, 0.4708], ["O", 0.7679, 0.6915, 0.7016], ["N", 0.2306, 0.0057, 0.6875], ["O", 0.7629, 0.2501, 0.4843], ["Si", 0.691, 0.0916, 0.874], ["Si", 0.0215, 0.2739, 0.7463], ["O", 0.2612, 0.6639, 0.7851], ["N", 0.3321, 0.2413, 0.7161], ["Si", 0.875, 0.9836, 0.6981], ["Si", 0.294, 0.8976, 0.7126], ["Si", 0.8675, 0.7727, 0.6821], ["N", 0.653, 0.1855, 0.9744], ["Si", 0.4683, 0.1918, 0.7037], ["N", 0.6609, 0.7474, 0.4773], ["Si", 0.5714, 0.0798, 0.6341], ["Si", 0.4156, 0.3774, 0.8029], ["O", 0.9926, 0.0542, 0.6888], ["O", 0.6041, 0.9177, 0.7096], ["N", 0.6465, 0.9723, 0.7836], ["N", 0.5838, 0.9997, 0.8923], ["Si", 0.5278, 0.7896, 0.4756], ["N", 0.6742, 0.7674, 0.8737], ["N", 0.7746, 0.5556, 0.8788], ["N", 0.1213, 0.1618, 0.742], ["O", 0.2135, 0.2632, 0.4638], ["N", 0.3253, 0.5041, 0.4627], ["O", 0.5478, 0.1244, 0.7339], ["N", 0.3384, 0.8363, 0.9804], ["N", 0.6077, 0.5265, 0.7336], ["O", 0.1296, 0.3649, 0.7451], ["O", 0.9738, 0.2695, 0.6345], ["Si", 0.9435, 0.8076, 0.7623], ["N", 0.8188, 0.9003, 0.6617], ["Si", 0.2297, 0.2646, 0.75], ["N", 0.7154, 0.8828, 0.9439], ["N", 0.971, 0.1228, 0.8614], ["O", 0.7399, 0.2116, 0.7776], ["Si", 0.7813, 0.214, 0.732], ["Si", 0.5641, 0.5064, 0.7791], ["N", 0.7972, 0.9463, 0.5823], ["N", 0.3775, 0.9907, 0.8487], ["Si", 0.7207, 0.2107, 0.6081], ["N", 0.2769, 0.5483, 0.5961], ["N", 0.5964, 0.1603, 0.843], ["O", 0.0788, 0.1106, 0.5996], ["O", 0.3081, 0.3083, 0.786], ["N", 0.3884, 0.169, 0.8843], ["Si", 0.3128, 0.9032, 0.5744], ["Si", 0.4712, 0.4017, 0.9497], ["N", 0.1542, 0.1373, 0.983], ["N", 0.2638, 0.4285, 0.6662], ["Si", 0.2164, 0.1314, 0.486], ["Si", 0.7167, 0.4746, 0.6222], ["Si", 0.1218, 0.0974, 0.6972], ["O", 0.0687, 0.6785, 0.9685], ["N", 0.8869, 0.7338, 0.9175], ["N", 0.7194, 0.6251, 0.9521], ["N", 0.5882, 0.9323, 0.6329], ["O", 0.4222, 0.3617, 0.8483], ["N", 0.3598, 0.4005, 0.9186], ["N", 0.9426, 0.8904, 0.4554], ["Si", 0.8513, 0.05, 0.5589], ["O", 0.936, 0.4621, 0.6697], ["N", 0.0122, 0.2616, 0.9302]]}, "structure_after_r2scan": {"lattice_angstrom": [[11.782, 0.0, 0.0], [0.0, 11.782, 0.0], [0.0, 0.0, 34.763]], "sites_fractional": [["Ga", 0.0192, 0.9855, 0.4201], ["In", 0.2665, 0.2469, 0.406], ["Ga", 0.0173, 0.556, 0.4161], ["In", 0.2489, 0.7106, 0.433], ["Ga", 0.5276, 0.9994, 0.4228], ["In", 0.7188, 0.2281, 0.4286], ["Ga", 0.4424, 0.4565, 0.4281], ["In", 0.776, 0.793, 0.4343], ["As", 0.1111, 0.3878, 0.3815], ["As", 0.3928, 0.1028, 0.3741], ["As", 0.1344, 0.859, 0.3817], ["As", 0.3859, 0.6188, 0.3817], ["As", 0.6098, 0.3775, 0.3858], ["As", 0.8888, 0.1287, 0.3874], ["As", 0.6295, 0.8707, 0.3815], ["As", 0.8683, 0.644, 0.3799], ["Ga", 0.9957, 0.2507, 0.3402], ["In", 0.2419, 0.992, 0.3362], ["Ga", 0.0022, 0.7522, 0.3389], ["In", 0.2523, 0.5041, 0.3372], ["Ga", 0.5031, 0.2513, 0.3392], ["In", 0.7577, 0.007, 0.34], ["Ga", 0.5006, 0.7474, 0.3397], ["In", 0.745, 0.4989, 0.3405], ["As", 0.1151, 0.125, 0.2965], ["As", 0.385, 0.375, 0.2965], ["As", 0.1151, 0.625, 0.2965], ["As", 0.385, 0.875, 0.2965], ["As", 0.6151, 0.125, 0.2965], ["As", 0.885, 0.375, 0.2965], ["As", 0.6151, 0.625, 0.2965], ["As", 0.885, 0.875, 0.2965], ["Ga", 0.0, 0.0, 0.2542], ["In", 0.25, 0.25, 0.2542], ["Ga", 0.0, 0.5, 0.2542], ["In", 0.25, 0.75, 0.2542], ["Ga", 0.5, 0.0, 0.2542], ["In", 0.75, 0.25, 0.2542], ["Ga", 0.5, 0.5, 0.2542], ["In", 0.75, 0.75, 0.2542], ["As", 0.1151, 0.375, 0.2118], ["As", 0.385, 0.125, 0.2118], ["As", 0.1151, 0.875, 0.2118], ["As", 0.385, 0.625, 0.2118], ["As", 0.6151, 0.375, 0.2118], ["As", 0.885, 0.125, 0.2118], ["As", 0.6151, 0.875, 0.2118], ["As", 0.885, 0.625, 0.2118], ["Ga", 0.0, 0.25, 0.1695], ["In", 0.25, 0.0, 0.1695], ["Ga", 0.0, 0.75, 0.1695], ["In", 0.25, 0.5, 0.1695], ["Ga", 0.5, 0.25, 0.1695], ["In", 0.75, 0.0, 0.1695], ["Ga", 0.5, 0.75, 0.1695], ["In", 0.75, 0.5, 0.1695], ["As", 0.1151, 0.125, 0.1271], ["As", 0.385, 0.375, 0.1271], ["As", 0.1151, 0.625, 0.1271], ["As", 0.385, 0.875, 0.1271], ["As", 0.6151, 0.125, 0.1271], ["As", 0.885, 0.375, 0.1271], ["As", 0.6151, 0.625, 0.1271], ["As", 0.885, 0.875, 0.1271], ["Ga", 0.9975, 0.9984, 0.0845], ["In", 0.2582, 0.2491, 0.0812], ["Ga", 0.0077, 0.4886, 0.0861], ["In", 0.2504, 0.7492, 0.0852], ["Ga", 0.5015, 0.9978, 0.086], ["In", 0.7648, 0.2393, 0.0844], ["Ga", 0.4992, 0.4995, 0.0867], ["In", 0.7484, 0.7512, 0.0833], ["As", 0.1292, 0.3916, 0.0371], ["As", 0.3895, 0.108, 0.0414], ["As", 0.1123, 0.8736, 0.0439], ["As", 0.3871, 0.6236, 0.0427], ["As", 0.6191, 0.3707, 0.0495], ["As", 0.882, 0.1084, 0.037], ["As", 0.6185, 0.8896, 0.0397], ["As", 0.8817, 0.6034, 0.0472], ["Ga", 0.0467, 0.2149, 0.0124], ["In", 0.248, 0.986, 0.9965], ["Ga", 0.9884, 0.7411, 0.0106], ["In", 0.2291, 0.5645, 0.9913], ["Ga", 0.5288, 0.2273, 0.0076], ["In", 0.7202, 0.0175, 0.9834], ["Ga", 0.4584, 0.7939, 0.0089], ["In", 0.7187, 0.5134, 0.0052], ["Si", 0.2332, 0.433, 0.6197], ["N", 0.1658, 0.0658, 0.9013], ["O", 0.0602, 0.555, 0.8194], ["N", 0.5468, 0.7088, 0.6737], ["Si", 0.5013, 0.2202, 0.5557], ["Si", 0.3435, 0.6169, 0.8162], ["Si", 0.3517, 0.8399, 0.8524], ["N", 0.8976, 0.273, 0.7146], ["N", 0.1764, 0.1522, 0.5338], ["N", 0.5453, 0.3129, 0.9174], ["N", 0.3, 0.6132, 0.9382], ["N", 0.0541, 0.8022, 0.7891], ["Si", 0.278, 0.5084, 0.9031], ["N", 0.8125, 0.5517, 0.6073], ["N", 0.5046, 0.7587, 0.933], ["Si", 0.7128, 0.2713, 0.5256], ["N", 0.7329, 0.3414, 0.8343], ["Si", 0.5744, 0.4857, 0.5457], ["Si", 0.6369, 0.6206, 0.6926], ["Si", 0.6075, 0.8576, 0.9086], ["Si", 0.2626, 0.0915, 0.8637], ["N", 0.5019, 0.13, 0.5164], ["O", 0.9107, 0.6632, 0.7635], ["Si", 0.6326, 0.0104, 0.7366], ["N", 0.9648, 0.0287, 0.5331], ["Si", 0.0142, 0.3921, 0.9079], ["Si", 0.7324, 0.4882, 0.8345], ["N", 0.0365, 0.884, 0.8682], ["N", 0.5841, 0.3309, 0.5359], ["N", 0.2875, 0.8195, 0.8988], ["N", 0.6825, 0.5287, 0.5179], ["Si", 0.6068, 0.4072, 0.7], ["Si", 0.1307, 0.5587, 0.859], ["Si", 0.8011, 0.695, 0.8747], ["N", 0.9325, 0.3411, 0.8698], ["O", 0.3707, 0.9356, 0.5378], ["N", 0.3888, 0.8795, 0.6779], ["Si", 0.5651, 0.6227, 0.9321], ["N", 0.8619, 0.6699, 0.4801], ["Si", 0.7942, 0.5081, 0.9231], ["N", 0.3364, 0.0937, 0.4741], ["N", 0.4396, 0.7259, 0.8358], ["Si", 0.4227, 0.009, 0.5036], ["Si", 0.2845, 0.3661, 0.4796], ["N", 0.7553, 0.3276, 0.6321], ["N", 0.6252, 0.5712, 0.8167], ["O", 0.1617, 0.9353, 0.5627], ["O", 0.8535, 0.7969, 0.9918], ["Si", 0.3484, 0.7555, 0.9372], ["N", 0.2644, 0.8622, 0.7546], ["N", 0.4029, 0.7055, 0.4699], ["N", 0.8557, 0.4858, 0.8072], ["Si", 0.9843, 0.7408, 0.4744], ["N", 0.7079, 0.0968, 0.6396], ["N", 0.8717, 0.8905, 0.7968], ["N", 0.0907, 0.671, 0.8882], ["Si", 0.2392, 0.2686, 0.5565], ["N", 0.9554, 0.6937, 0.6571], ["O", 0.1451, 0.1834, 0.6631], ["Si", 0.32, 0.6283, 0.5655], ["O", 0.5184, 0.5208, 0.9601], ["N", 0.1807, 0.1421, 0.8276], ["Si", 0.3618, 0.5943, 0.4983], ["Si", 0.7266, 0.9539, 0.6253], ["N", 0.4442, 0.5613, 0.5384], ["O", 0.538, 0.579, 0.8887], ["O", 0.0474, 0.8188, 0.5074], ["N", 0.4144, 0.5134, 0.792], ["O", 0.9815, 0.0361, 0.931], ["N", 0.8954, 0.7055, 0.8387], ["N", 0.0971, 0.0341, 0.4681], ["Si", 0.6733, 0.2605, 0.9336], ["Si", 0.0891, 0.1324, 0.9385], ["O", 0.2546, 0.6406, 0.5234], ["Si", 0.8806, 0.3514, 0.8232], ["Si", 0.9351, 0.6036, 0.8049], ["N", 0.7669, 0.066, 0.721], ["N", 0.9696, 0.2617, 0.7958], ["O", 0.746, 0.3869, 0.9414], ["Si", 0.0482, 0.1759, 0.8262], ["N", 0.4887, 0.3278, 0.6877], ["Si", 0.9982, 0.6467, 0.9255], ["N", 0.4406, 0.1048, 0.6612], ["Si", 0.3383, 0.9996, 0.6557], ["O", 0.7679, 0.0022, 0.8492], ["N", 0.654, 0.4973, 0.6662], ["N", 0.4053, 0.312, 0.457], ["N", 0.5439, 0.3477, 0.7865], ["N", 0.2243, 0.8115, 0.8332], ["N", 0.7604, 0.178, 0.9027], ["O", 0.6864, 0.2996, 0.7116], ["O", 0.2491, 0.3685, 0.524], ["Si", 0.1575, 0.7956, 0.8759], ["O", 0.3201, 0.7634, 0.5806], ["O", 0.598, 0.4768, 0.5916], ["Si", 0.8762, 0.3334, 0.6645], ["Si", 0.3476, 0.3498, 0.6866], ["Si", 0.0334, 0.0133, 0.8872], ["N", 0.1378, 0.4523, 0.8941], ["N", 0.5657, 0.1445, 0.439], ["Si", 0.7887, 0.764, 0.9529], ["Si", 0.4231, 0.2982, 0.8888], ["N", 0.9084, 0.8533, 0.7183], ["Si", 0.64, 0.2588, 0.8086], ["Si", 0.0042, 0.9468, 0.4937], ["O", 0.3195, 0.9797, 0.6099], ["Si", 0.9684, 0.8312, 0.8283], ["N", 0.9406, 0.5076, 0.9296], ["O", 0.4309, 0.3353, 0.9883], ["Si", 0.4773, 0.07, 0.8631], ["Si", 0.5653, 0.6637, 0.8509], ["N", 0.2753, 0.5618, 0.856], ["Si", 0.1967, 0.7853, 0.7861], ["N", 0.5662, 0.1794, 0.5966], ["Si", 0.897, 0.5762, 0.6432], ["N", 0.778, 0.19, 0.5607], ["Si", 0.0928, 0.0543, 0.5581], ["N", 0.4933, 0.9244, 0.4711], ["Si", 0.9033, 0.213, 0.8928], ["N", 0.1721, 0.3126, 0.5978], ["Si", 0.0856, 0.2227, 0.6241], ["Si", 0.532, 0.8456, 0.6719], ["N", 0.0805, 0.6629, 0.4482], ["Si", 0.7337, 0.6396, 0.4974], ["O", 0.3713, 0.2498, 0.5675], ["Si", 0.7497, 0.9535, 0.8058], ["Si", 0.463, 0.184, 0.4702], ["O", 0.7603, 0.6836, 0.699], ["N", 0.2207, 0.9977, 0.6867], ["O", 0.7688, 0.2657, 0.4848], ["Si", 0.6829, 0.0854, 0.8727], ["Si", 0.0127, 0.2674, 0.7457], ["O", 0.2494, 0.6559, 0.7849], ["N", 0.3222, 0.235, 0.7151], ["Si", 0.8642, 0.9785, 0.6969], ["Si", 0.2876, 0.8912, 0.7114], ["Si", 0.8578, 0.7684, 0.6801], ["N", 0.6481, 0.1809, 0.974], ["Si", 0.458, 0.1853, 0.7025], ["N", 0.6481, 0.7401, 0.4768], ["Si", 0.5596, 0.075, 0.6324], ["Si", 0.4063, 0.3708, 0.802], ["O", 0.9821, 0.0483, 0.6877], ["O", 0.5938, 0.9131, 0.7079], ["N", 0.6357, 0.9671, 0.7822], ["N", 0.5759, 0.9946, 0.8916], ["Si", 0.5155, 0.7859, 0.4751], ["N", 0.6646, 0.7611, 0.8728], ["N", 0.7658, 0.5504, 0.8779], ["N", 0.1113, 0.1545, 0.741], ["O", 0.1898, 0.2617, 0.4641], ["N", 0.3125, 0.5007, 0.4634], ["O", 0.5391, 0.1196, 0.7324], ["N", 0.3319, 0.8321, 0.9793], ["N", 0.5978, 0.5214, 0.7326], ["O", 0.1211, 0.358, 0.7445], ["O", 0.9662, 0.2746, 0.6357], ["Si", 0.9346, 0.8015, 0.7607], ["N", 0.809, 0.8964, 0.6601], ["Si", 0.2205, 0.2568, 0.7492], ["N", 0.7069, 0.8778, 0.943], ["N", 0.9636, 0.1166, 0.861], ["O", 0.7313, 0.2067, 0.7769], ["Si", 0.7716, 0.2092, 0.7313], ["Si", 0.5546, 0.5002, 0.7782], ["N", 0.7833, 0.9511, 0.5807], ["N", 0.3698, 0.9842, 0.848], ["Si", 0.7092, 0.2085, 0.6086], ["N", 0.2621, 0.5407, 0.5951], ["N", 0.5879, 0.1542, 0.8421], ["O", 0.0562, 0.1111, 0.5981], ["O", 0.2993, 0.3005, 0.7853], ["N", 0.3797, 0.1627, 0.8832], ["Si", 0.2915, 0.8958, 0.5739], ["Si", 0.4633, 0.396, 0.949], ["N", 0.1481, 0.1324, 0.982], ["N", 0.2522, 0.4217, 0.6658], ["Si", 0.1975, 0.1278, 0.4848], ["Si", 0.7057, 0.4699, 0.6216], ["Si", 0.1116, 0.0897, 0.6962], ["O", 0.0598, 0.676, 0.9672], ["N", 0.8776, 0.7283, 0.9164], ["N", 0.7114, 0.6203, 0.9514], ["N", 0.5778, 0.9279, 0.631], ["O", 0.4131, 0.3554, 0.8476], ["N", 0.3523, 0.3947, 0.918], ["N", 0.9281, 0.8851, 0.4544], ["Si", 0.8408, 0.0537, 0.5581], ["O", 0.9183, 0.4632, 0.6706], ["N", 0.0042, 0.2548, 0.9296]]}, "definitions": "The barrier for holes is the channel's valence edge less the insulator's, and that for electrons is the insulator's conduction edge less the channel's. By our own rule, the glass's valence edge passes over one filled level for every 20 anions, which in oxides usually puts it 0.2 to 0.7 eV under the highest, and with nitrogen can put it further. Its conduction edge passes over up to as many empty levels that are spread over fewer than ten atoms.", "notes_on_the_results": {"why_null": "Most of this design's stacks have no gap, so charge can cross their interfaces and pin the line-up. The mean barriers are left null, as are those of each stack with no gap."}, "run_times": ["r²SCAN and HSE06 on the channel's crystal in our DFT code (8 atoms): 279 s on 16 vCPUs (AMD EPYC).", "melt, quench and vibrations of the glass with PET-MAD, 6 runs (129 atoms): 2,822 to 3,154 s each on 4 vCPUs (AMD EPYC).", "r²SCAN relaxation of the glass in our DFT code, 5 runs (129 atoms): 83 to 142 s each on 16 vCPUs (AMD EPYC, Intel Xeon).", "levels of the glass in our DFT code, once with HSE06 and twice with dielectric-dependent PBE0, 5 runs (129 atoms): 141 to 441 s each on 16 vCPUs (AMD EPYC, Intel Xeon).", "r²SCAN relaxation of the glass in our DFT code, with no result: 363 s on 16 vCPUs (Intel Xeon).", "melt and quench of the insulator on the channel with PET-MAD, 10 runs (278 atoms): 580 to 1,343 s each on 16 vCPUs (AMD EPYC, Intel Xeon).", "r²SCAN relaxation of the stack in our DFT code, 10 runs (278 atoms): 230 to 910 s each on 16 vCPUs (AMD EPYC, Intel Xeon)."]}